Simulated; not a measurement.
{"formula": "Ba2FeO4", "space_group": "P2_1/c", "property": "Bader charges", "method": {"name": "r²SCAN+U (U = 2.5 eV on Fe), with Bader's analysis of the density", "program": "our DFT code", "known_error": "In our tests on over 100 crystals, our DFT code's and VASP's mean charges of an element differed by 0.01 e in the median, and by about 0.3 e at most, in perchlorates, where our DFT code's match a calculation with all the electrons."}, "notes": ["A Bader charge is not an oxidation state: in a salt it's usually smaller, and in an alloy it also counts how the atoms share the space.", "Our own script averages the atoms' charges, and gives any maximum of the density on a bond between two like atoms of a non-metal or metalloid to those atoms.", "The remaining notes are on the crystal's structure and ground state.", "A real form can lie above another if it is made at high pressure or temperature. DFT can also misrank two forms, as r²SCAN puts rutile above anatase, and hcp Co above bcc.", "In our tests on oxides, the gap in r²SCAN with a U missed measured ones by 0.5 eV on average, and was about as often too wide as too narrow.", "r²SCAN+U can choose the wrong magnetic order, or give one to a crystal that really has none."], "structure": {"cell": {"a": 6.137, "b": 7.672, "c": 11.482, "beta": 118.31}, "sites": [["Ba", "4e", 0.0251, 0.0065, 0.3032], ["Ba", "4e", 0.3212, 0.6536, 0.5783], ["Fe", "4e", 0.3414, 0.2218, 0.5836], ["O", "4e", 0.1293, 0.187, 0.1323], ["O", "4e", 0.243, 0.1638, 0.929], ["O", "4e", 0.3113, 0.5056, 0.1017], ["O", "4e", 0.3326, 0.7433, 0.3385]], "relaxed_in": "r²SCAN+U (U = 2.5 eV on Fe)", "starting_structure": "a measured one from the Crystallography Open Database"}, "values": {"mean_charges_e": {"Ba": 1.59, "Fe": 1.75, "O": -1.23}, "mean_basin_volumes_Å3": {"Ba": 23.8, "Fe": 8.8, "O": 15.7}}, "ground_state": {"method": "r²SCAN+U", "program": "our DFT code", "energy_above_hull_meV_per_atom": 34, "magnetic_order": "antiferromagnetic"}, "notes_on_the_results": {"notes": ["The remaining notes are on the crystal's structure and ground state.", "The crystal lies 34 meV per atom above another structure of this formula, one from our own calculations in space group Cmce."]}, "run_times": {"this_property": ["Our DFT code, r²SCAN+U single point with Bader charges (56 atoms, 48 k-points, spin-polarised): 1.7 min on 16 vCPUs (AMD EPYC)."]}}